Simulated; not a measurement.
{"material": "ZrO2 with Sm on 18.8% of the cation sites and compensating vacancies on 4.69% of the O sites, stress-free", "wanted": "its permittivity, stiffness and piezoelectric constants", "series": ["ZrO2 with 6 X on cation sites and 3 anion vacancies, in a cell of 32 formula units, stress-free: the element X changes", "Fluorite oxides with 6 Sm on cation sites and 3 anion vacancies, in a cell of 32 formula units, stress-free: the host changes", "ZrO2 with 2n Sm on cation sites and n anion vacancies, in a cell of 32 formula units, stress-free: the number n changes"], "method": "Plane-wave PAW DFT in our DFT code, at 0 K, in a neutral periodic cell of 32 formula units, Zr26Sm6O61, with a smooth cutoff centred at 570 eV (510 in HSE06). Structures were searched with the learned potential PET-MAD, and relaxed on the forces of r²SCAN+rVV10. The cations are in one fixed quasi-random arrangement. Vacancies and guest anions are on the lowest sites that a search of each stress-free phase found. The search for the tetragonal phase leans against forms in which Hf and Zr lose their eighth bond, so such a form can lie lower. The cell's edges are relaxed and its angles held, but for the monoclinic one. The 4f shell of Sm is held in the core. Values in r²SCAN, PBEsol, LDA and HSE06 are each relaxed again in that functional, on its own lattice. Gaps are between the last filled and the first empty level on four k-points that include Γ, after a search for lower electronic states. Optical permittivities and Born charges are by perturbation theory, on k-points that our DFT code refines. The ions' harmonic response, the stiffness and the Berry phases are by finite differences on the k-point (¼, ¼, ¼), and in HSE06 on those four points.", "definitions": "Permittivities are relative and at fixed strain, stiffnesses are at fixed field, and piezoelectric constants are the proper ones. All are those of one domain, with no part from moving walls, hopping defects or a change of phase. Axes 1, 2 and 3 are x, y and z, which lie along or near each cell's a, b and c. In the polar phase a is the long axis, and c points along the polarisation as counted from the fluorite structure. The tetragonal phase has a cell like the fluorite's, and its fourfold axis is that of its largest shift, which is usually a. d33f is along c, with the plane across it clamped. A mean is a third of the trace. The effective polar frequency is that at which one vibration with all the Born charges' strength would give the ions' part of the permittivity. The shifts are means along axis 3, for a field or a strain along it, and linearity is tested only there. Coordinations are Hoppe's effective ones.", "known_errors": ["Mean errors of r²SCAN+rVV10 against measurements at room temperature, with marks that were set beforehand: monoclinic and polar fluorites' static permittivity, 17% on 4 values (mark 25%); bulk yttria-stabilised zirconia's static permittivity, 21% on 4 values (mark 20%) and 44% on 1 change with doping, which misses; doped tetragonal and cubic films' static permittivity, 41% on 6 values (mark 25%), which misses; yttria-stabilised zirconia's optical permittivity, 9% on 1 value (mark 10%).", "For HfO2 and its alloys alone, the sizes were off by these amounts: static permittivity −31 to +145% (8 values).", "For ZrO2 and its alloys alone, the sizes were off by these amounts: static permittivity −11 to +27% (6 values); optical permittivity +9% (1 value).", "Laboratories differ by up to about half on these permittivities. Stiffnesses, piezoelectric constants, strained films and uncompensated vacancies weren't checked against measurements.", "Against denser k-meshes, in one or two doped cells, the semilocal permittivities, stiffnesses and e33 moved by 0.2% at most, and the shears' e by under 2%, but the one k-point splits tetragonal HfO2's two equal principal values by up to 6%.", "In 16 polar cells VASP, along our DFT code's patterns of shifts, differed on average by 2.9% in the ions' part of ε33, 3.7% in e33 and 0.6% in C33.", "In 3 doped hafnias, the standard deviation between two or three quasi-random arrangements was 0 to 2% in the monoclinic phase's mean static permittivity, 1 to 5% in the polar one's, 18 to 39% in the tetragonal one's and 7 to 43% in e33.", "In 5 doped zirconias, the standard deviation between two or three quasi-random arrangements was 0 to 1% in the monoclinic phase's mean static permittivity, 1 to 10% in the polar one's, 2 to 7% in the tetragonal one's and 3 to 32% in e33."], "doubts": ["Some of these results are doubtful; see the notes after them."], "phases": {"polar orthorhombic (Pca2₁)": {"mean_static_permittivity": {"r²SCAN+rVV10": 30.5, "r²SCAN": 30.9, "PBEsol": 31.0, "HSE06": 29.9}, "static_permittivity_11_22_33": {"r²SCAN+rVV10": [22.9, 28.2, 40.5], "r²SCAN": [23.3, 29.5, 40.1], "PBEsol": [24.1, 29.4, 39.5], "HSE06": [22.6, 28.6, 38.6]}, "mean_optical_permittivity": {"r²SCAN+rVV10": 4.85, "r²SCAN": 4.83, "PBEsol": 5.28, "HSE06": 4.5}, "e33_C_per_m2": {"r²SCAN+rVV10": 0.07, "r²SCAN": -0.05, "PBEsol": 0.11, "HSE06": -0.19}, "e31_C_per_m2": {"r²SCAN+rVV10": 0.18, "r²SCAN": -0.5, "PBEsol": 0.24, "HSE06": -0.8}, "e32_C_per_m2": {"r²SCAN+rVV10": -0.5, "r²SCAN": -0.68, "PBEsol": -0.44, "HSE06": -0.76}, "e15_C_per_m2": {"r²SCAN+rVV10": 0.23, "r²SCAN": 0.14, "PBEsol": 0.21, "HSE06": 0.09}, "e24_C_per_m2": {"r²SCAN+rVV10": 0.65, "r²SCAN": 0.62, "PBEsol": 0.67, "HSE06": 0.52}, "d33_pm_per_V": {"r²SCAN+rVV10": 0.7, "r²SCAN": 0.9, "PBEsol": 0.7, "HSE06": 0.7}, "d31_pm_per_V": {"r²SCAN+rVV10": 1.6, "r²SCAN": -0.9, "PBEsol": 1.7, "HSE06": -1.9}, "d32_pm_per_V": {"r²SCAN+rVV10": -2.3, "r²SCAN": -2.1, "PBEsol": -2.2, "HSE06": -1.9}, "d15_pm_per_V": {"r²SCAN+rVV10": 4.0, "r²SCAN": 2.5, "PBEsol": 3.8, "HSE06": 1.8}, "d24_pm_per_V": {"r²SCAN+rVV10": 10.1, "r²SCAN": 10.0, "PBEsol": 11.1, "HSE06": 8.2}, "d33f_pm_per_V": {"r²SCAN+rVV10": 0.18, "r²SCAN": -0.13, "PBEsol": 0.3, "HSE06": -0.5}, "C11_C22_C33_GPa": {"r²SCAN+rVV10": [303, 369, 360], "r²SCAN": [291, 361, 358], "PBEsol": [297, 357, 348], "HSE06": [287, 367, 366]}, "C23_C13_C12_GPa": {"r²SCAN+rVV10": [131, 93, 122], "r²SCAN": [127, 90, 114], "PBEsol": [128, 94, 121], "HSE06": [125, 86, 110]}, "C44_C55_C66_GPa": {"r²SCAN+rVV10": [66, 58, 70], "r²SCAN": [64, 54, 67], "PBEsol": [62, 55, 68], "HSE06": [66, 52, 66]}, "Hill_bulk_and_shear_moduli_GPa": {"r²SCAN+rVV10": [190, 81], "r²SCAN": [184, 78], "PBEsol": [186, 77], "HSE06": [183, 79]}, "gap_eV": {"r²SCAN+rVV10": 4.01, "r²SCAN": 4.04, "PBEsol": 3.54, "HSE06": 5.15}, "lattice_constants_A": {"r²SCAN+rVV10": [5.27, 5.16, 5.185], "r²SCAN": [5.289, 5.17, 5.198], "PBEsol": [5.254, 5.144, 5.171], "HSE06": [5.276, 5.155, 5.184]}, "no_value": {"LDA": "It relaxed to a structure nearer to the tetragonal phase. It ended 0.25 Å rms from the pure tetragonal phase, with 2 atoms over 0.7 Å from its sites, and 17% of the way to the antipolar phase."}, "what_explains_them_in_r²SCAN+rVV10": {"volume_per_cation_site_A3": 35.24, "density_g_per_cm3": 6.258, "by_element": {"Sm": {"coordination": 7.0, "bond_A": 2.36, "bader_charge_e": 2.2, "mean_born_charge_e": 4.08, "shift_against_O_pm_per_MV_per_cm": 8.98, "shift_against_O_pm_per_percent_of_strain": 0.03}, "Zr": {"coordination": 6.4, "bond_A": 2.139, "bader_charge_e": 2.68, "mean_born_charge_e": 5.31, "shift_against_O_pm_per_MV_per_cm": 9.58, "shift_against_O_pm_per_percent_of_strain": -0.2}, "O": {"coordination": 3.3, "bond_A": 2.163, "bader_charge_e": -1.36, "mean_born_charge_e": -2.67}}, "largest_shear_stress_that_the_held_shape_leaves_GPa": 1.1, "anions'_mean_polar_shift_A": 0.166, "vacancies'_and_guest_anions'_sites": [{"what": "anion vacancy", "bonded_sites": ["Sm", "Zr", "Zr"], "nearest_dopant_A": 2.2, "nearest_vacancy_A": 4.7}, {"what": "anion vacancy", "bonded_sites": ["Zr", "Zr", "Zr"], "nearest_dopant_A": 3.5, "nearest_vacancy_A": 3.0}, {"what": "anion vacancy", "bonded_sites": ["Sm", "Zr", "Zr"], "nearest_dopant_A": 2.1, "nearest_vacancy_A": 3.0}], "effective_polar_frequency_per_cm": 254, "ions'_part_of_the_permittivity_33": {"linear": 35.6, "between fields of ±1 MV/cm": 182.7}, "with_the_ions_clamped": {"e33_C_per_m2": 0.39, "C33_GPa": 412}, "ions'_part_of_e33_C_per_m2": {"linear": -0.32, "between strains of ±0.5%": -0.34}}}, "tetragonal (P4₂/nmc)": {"mean_static_permittivity": {"r²SCAN+rVV10": 43.0, "r²SCAN": 35.2, "PBEsol": 40.1, "LDA": 32.7, "HSE06": 33.0}, "static_permittivity's_principal_values": {"r²SCAN+rVV10": [31.1, 41.7, 56.2], "r²SCAN": [30.5, 35.8, 39.2], "PBEsol": [35.0, 40.3, 44.9], "LDA": [29.6, 33.1, 35.4], "HSE06": [29.3, 33.1, 36.5]}, "mean_optical_permittivity": {"r²SCAN+rVV10": 4.92, "r²SCAN": 4.88, "PBEsol": 5.36, "LDA": 5.36, "HSE06": 4.55}, "gap_eV": {"r²SCAN+rVV10": 4.24, "r²SCAN": 4.23, "PBEsol": 3.75, "LDA": 3.73, "HSE06": 5.37}, "lattice_constants_A": {"r²SCAN+rVV10": [5.175, 5.167, 5.179], "r²SCAN": [5.192, 5.185, 5.197], "PBEsol": [5.157, 5.149, 5.16], "LDA": [5.111, 5.106, 5.115], "HSE06": [5.176, 5.169, 5.182]}, "share_of_Hf_and_Zr_with_eight_bonds_of_those_that_vacancies_allow": {"r²SCAN+rVV10": 0.68, "r²SCAN": 0.43, "PBEsol": 0.74, "LDA": 0.8, "HSE06": 0.43}, "no_value": {"r²SCAN+rVV10": "It's unstable against some strain, so nothing that rests on its stiffness is given."}, "note": "In r²SCAN+rVV10 it's nearer to the cubic phase than to the tetragonal one.", "what_explains_them_in_r²SCAN+rVV10": {"volume_per_cation_site_A3": 34.62, "density_g_per_cm3": 6.37, "by_element": {"Sm": {"coordination": 7.8, "bond_A": 2.372, "bader_charge_e": 2.21, "mean_born_charge_e": 4.09, "shift_against_O_pm_per_MV_per_cm": 1.41}, "Zr": {"coordination": 6.6, "bond_A": 2.156, "bader_charge_e": 2.69, "mean_born_charge_e": 5.37, "shift_against_O_pm_per_MV_per_cm": 1.48}, "O": {"coordination": 3.5, "bond_A": 2.184, "bader_charge_e": -1.36, "mean_born_charge_e": -2.69}}, "largest_shear_stress_that_the_held_shape_leaves_GPa": 0.5, "anions'_mean_tetragonal_shift_along_a_b_c_A": [0.08, 0.09, 0.09], "vacancies'_and_guest_anions'_sites": [{"what": "anion vacancy", "bonded_sites": ["Zr", "Zr", "Zr", "Zr"], "nearest_dopant_A": 4.3, "nearest_vacancy_A": 5.8}, {"what": "anion vacancy", "bonded_sites": ["Zr", "Zr", "Zr", "Zr"], "nearest_dopant_A": 4.3, "nearest_vacancy_A": 5.8}, {"what": "anion vacancy", "bonded_sites": ["Zr", "Zr", "Zr", "Zr"], "nearest_dopant_A": 4.3, "nearest_vacancy_A": 5.8}], "effective_polar_frequency_per_cm": 210, "ions'_part_of_the_permittivity_33": {"linear": 37.5, "between fields of ±1 MV/cm": 36.1}}}, "monoclinic (P2₁/c)": {"mean_static_permittivity": {"r²SCAN+rVV10": 19.5, "r²SCAN": 20.0, "PBEsol": 20.2, "LDA": 19.0, "HSE06": 19.2}, "static_permittivity's_principal_values": {"r²SCAN+rVV10": [17.2, 20.1, 21.3], "r²SCAN": [17.5, 20.7, 21.8], "PBEsol": [17.8, 20.8, 22.1], "LDA": [16.8, 19.5, 20.7], "HSE06": [17.0, 19.8, 20.9]}, "mean_optical_permittivity": {"r²SCAN+rVV10": 4.69, "r²SCAN": 4.66, "PBEsol": 5.08, "LDA": 5.08, "HSE06": 4.34}, "Hill_bulk_and_shear_moduli_GPa": {"r²SCAN+rVV10": [171, 76]}, "gap_eV": {"r²SCAN+rVV10": 4.1, "r²SCAN": 4.14, "PBEsol": 3.64, "LDA": 3.61, "HSE06": 5.27}, "lattice_constants_A": {"r²SCAN+rVV10": [5.362, 5.229, 5.251], "r²SCAN": [5.384, 5.245, 5.263], "PBEsol": [5.351, 5.22, 5.243], "LDA": [5.301, 5.18, 5.202], "HSE06": [5.374, 5.238, 5.248]}, "what_explains_them_in_r²SCAN+rVV10": {"angles_deg": [90.0, 90.0, 98.1], "volume_per_cation_site_A3": 36.43, "density_g_per_cm3": 6.053, "by_element": {"Sm": {"coordination": 6.6, "bond_A": 2.338, "bader_charge_e": 2.19, "mean_born_charge_e": 4.03, "shift_against_O_pm_per_MV_per_cm": 0.65}, "Zr": {"coordination": 6.4, "bond_A": 2.134, "bader_charge_e": 2.67, "mean_born_charge_e": 5.21, "shift_against_O_pm_per_MV_per_cm": 0.61}, "O": {"coordination": 3.3, "bond_A": 2.157, "bader_charge_e": -1.35, "mean_born_charge_e": -2.62}}, "largest_shear_stress_that_the_held_shape_leaves_GPa": 0.8, "vacancies'_and_guest_anions'_sites": [{"what": "anion vacancy", "bonded_sites": ["Sm", "Sm", "Zr"], "nearest_dopant_A": 2.1, "nearest_vacancy_A": 5.6}, {"what": "anion vacancy", "bonded_sites": ["Zr", "Zr", "Zr"], "nearest_dopant_A": 3.8, "nearest_vacancy_A": 5.2}, {"what": "anion vacancy", "bonded_sites": ["Zr", "Zr", "Zr"], "nearest_dopant_A": 3.6, "nearest_vacancy_A": 5.2}], "effective_polar_frequency_per_cm": 327, "ions'_part_of_the_permittivity_33": {"linear": 15.3, "between fields of ±1 MV/cm": 15.3}}}}, "changes": {"from": "ZrO2, stress-free", "the polar phase's mean static permittivity": {"r²SCAN+rVV10": 5.5, "r²SCAN": 5.1, "PBEsol": 4.6, "HSE06": 5.1, "methods_agree_on_the_sign": "yes"}, "the polar phase's e33, in C/m²": {"r²SCAN+rVV10": 1.73, "r²SCAN": 1.43, "PBEsol": 1.67, "HSE06": 1.22, "methods_agree_on_the_sign": "yes"}, "the polar phase's d33 with its plane clamped, in pm/V": {"r²SCAN+rVV10": 4.61, "r²SCAN": 3.77, "PBEsol": 4.59, "HSE06": 3.06, "methods_agree_on_the_sign": "yes"}, "the tetragonal phase's mean static permittivity": {"r²SCAN+rVV10": -5.7, "r²SCAN": -21.6, "PBEsol": -11.4, "LDA": -7.5, "HSE06": -19.3, "methods_agree_on_the_sign": "yes"}, "the monoclinic phase's mean static permittivity": {"r²SCAN+rVV10": -0.3, "r²SCAN": -0.1, "PBEsol": -0.4, "LDA": -0.5, "HSE06": 0.0, "methods_agree_on_the_sign": "too close to tell"}}, "r²SCAN+rVV10_structure_of_the_polar_phase": {"cell_A": [[10.539, 0.0, 0.0], [0.0, 10.319, 0.0], [0.0, 0.0, 10.369]], "fractional_positions": {"Sm": "0.9958 0.9919 0.9923; 0.7589 0.4925 0.7542; 0.5065 0.7523 0.7517; 0.5029 0.5020 0.4890; 0.5017 0.2529 0.2371; 0.2629 0.4895 0.7476", "Zr": "0.9831 0.9943 0.5031; 0.9969 0.7605 0.7489; 0.0091 0.7572 0.2565; 0.9884 0.4839 0.0102; 0.0051 0.4847 0.4912; 0.0130 0.2559 0.7481; 0.0143 0.2468 0.2479; 0.7569 0.9925 0.7478; 0.7672 0.9960 0.2460; 0.7308 0.7579 0.0115; 0.7294 0.7710 0.4884; 0.7648 0.4872 0.2576; 0.7385 0.2550 0.9983; 0.7354 0.2510 0.4926; 0.4869 0.9953 0.9953; 0.4816 0.9938 0.5040; 0.5098 0.7610 0.2546; 0.5078 0.4953 0.9942; 0.5134 0.2548 0.7438; 0.2644 0.9983 0.7477; 0.2624 0.9938 0.2561; 0.2489 0.7641 0.0100; 0.2321 0.7606 0.5108; 0.2497 0.4894 0.2587; 0.2398 0.2646 0.0027; 0.2412 0.2543 0.5010", "O": "0.8507 0.8471 0.8656; 0.8796 0.8417 0.6133; 0.8617 0.8628 0.3676; 0.8864 0.8478 0.1267; 0.9478 0.5989 0.8465; 0.9019 0.6113 0.3720; 0.8393 0.6012 0.0986; 0.8772 0.3450 0.8828; 0.8970 0.3744 0.6193; 0.8715 0.3595 0.3756; 0.8862 0.3592 0.1315; 0.9307 0.0826 0.7980; 0.8169 0.0856 0.5685; 0.9325 0.0914 0.3306; 0.8250 0.1008 0.0844; 0.6175 0.8950 0.8833; 0.6299 0.8913 0.6212; 0.6103 0.8881 0.3789; 0.6348 0.8917 0.1305; 0.6439 0.6302 0.8804; 0.6533 0.6349 0.6095; 0.6536 0.6445 0.3476; 0.5706 0.6527 0.1023; 0.6124 0.3796 0.8720; 0.6411 0.3697 0.6193; 0.6308 0.3842 0.3640; 0.6450 0.3978 0.1134; 0.6866 0.1552 0.8202; 0.5703 0.1481 0.5742; 0.6807 0.1442 0.3291; 0.5782 0.1531 0.0559; 0.3547 0.8770 0.8808; 0.3740 0.8739 0.6230; 0.3529 0.8498 0.3766; 0.3862 0.8580 0.1230; 0.3599 0.6199 0.9167; 0.3537 0.6308 0.6022; 0.3994 0.6073 0.3001; 0.3768 0.3492 0.8761; 0.3870 0.3564 0.6226; 0.3523 0.3644 0.3726; 0.3744 0.4042 0.1152; 0.4318 0.0923 0.8235; 0.3214 0.1022 0.5881; 0.4212 0.0801 0.3390; 0.3336 0.1108 0.0944; 0.1218 0.8351 0.8776; 0.1264 0.8894 0.6310; 0.1066 0.8815 0.3810; 0.1409 0.8806 0.1372; 0.0806 0.6346 0.6156; 0.1517 0.6319 0.3674; 0.1171 0.6319 0.0992; 0.1151 0.3852 0.8808; 0.1369 0.3764 0.6170; 0.1123 0.3801 0.3706; 0.1335 0.3870 0.1280; 0.1710 0.1429 0.8442; 0.0713 0.1494 0.5801; 0.1778 0.1471 0.3376; 0.0861 0.1579 0.0910"}}, "notes_on_the_results": {"doubts": ["In every method the polar cell lies 41 to 43% of the way from the pure phase to the tetragonal phase, so its piezoelectric constants can be far from an undistorted one's.", "The polar phase's ions don't respond linearly to fields of ±1 MV/cm in r²SCAN+rVV10, so its linear values may hold only for much smaller ones.", "In r²SCAN+rVV10, r²SCAN, PBEsol and HSE06 the tetragonal cell has distorted with the cell's own period, and only 43 to 74% of the Hf and Zr that could have eight bonds keep them. That can halve its permittivity.", "In r²SCAN+rVV10 the tetragonal cell would deform if it were wholly free, so its permittivity is only that of a held cell. The other methods weren't tested for that."]}, "run_times": ["one phase's search with PET-MAD, and its r²SCAN+rVV10 relaxations in our DFT code, 6 runs (93 atoms): 1,141 to 7,184 s each on 8 vCPUs (AMD EPYC).", "r²SCAN+rVV10 relaxations and responses to fields and strains, for 3 phases, in our DFT code (93 atoms): 3,743 s on 16 vCPUs (AMD EPYC).", "the phases relaxed again in r²SCAN, in our DFT code, with steps from PET-MAD (93 atoms): 365 s on 8 vCPUs (AMD EPYC).", "r²SCAN relaxations and responses to fields and strains, for 3 phases, in our DFT code (93 atoms): 1,743 s on 16 vCPUs (AMD EPYC).", "the phases relaxed again in PBEsol, in our DFT code, with steps from PET-MAD (93 atoms): 185 s on 8 vCPUs (AMD EPYC).", "PBEsol relaxations and responses to fields and strains, for 3 phases, in our DFT code (93 atoms): 1,495 s on 16 vCPUs (AMD EPYC).", "the phases relaxed again in LDA, in our DFT code, with steps from PET-MAD (93 atoms): 294 s on 8 vCPUs (AMD EPYC).", "LDA relaxations and responses to fields and strains, for 2 phases, in our DFT code (93 atoms): 561 s on 16 vCPUs (AMD EPYC).", "HSE06 relaxations and responses to fields and strains, for 3 phases, in our DFT code (93 atoms): 368 s on one H200."]}